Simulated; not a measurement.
{"fragment": "Hacac", "formula": "C5H8O2", "abbreviations": {"Hacac": "acetylacetone (enol), C5H8O2"}, "face": "η₂-CuAl(001)", "about": "Part of a network of reactions for the thermal atomic layer deposition of CuAl on itself. The slab was cut from the crystal at rev-vdW-DF2's lattice (a = 12.064, b = 4.085, c = 6.914 Å), and is 11.3 Å thick, with its lowest 70% of atoms held and Al and Cu outermost. That cell is monoclinic, with β = 124.9°. In rev-vdW-DF2 it had the lowest surface energy of 43 endings of 6 low-index faces that aren't polar, each in its smallest cell, at chemical potentials midway between those of the film's equilibria with its two neighbouring solids. In rev-vdW-DF2's tests of this slab with Cl, CO and an adatom, a finer k-mesh than the energies' moved an energy of adsorption by up to 0.02 eV (1.6%), a wider cell (where the site was the same) by 0.01 eV (1.1%), and more held layers by 0.05 eV (3.6%), where the percentages are of those energies' mean size. The film is taken to be this form of the crystal, though it may grow in another, or be amorphous.", "method": "Plane-wave PAW DFT. rev-vdW-DF2 made the structures and vibrations, from starts that learned potentials proposed, and r²SCAN+rVV10, optB88-vdW and RPBE are single points on those structures. optB88-vdW is close kin to rev-vdW-DF2, so their agreement shows little, and RPBE has no dispersion, so it binds large fragments too weakly. A star marks what is adsorbed. Each fragment is alone in its cell on a clean face, where a film that grows is crowded and rough. Energies are electronic, with no zero-point energy unless they say so. The slab is Al60Cu55, with its lowest 80 atoms held, in a cell of 1.23 nm² by 30 Å, with a dipole correction. Its k-mesh is 2×2 shifted for structures and 3×3 shifted for energies, which are extrapolated from a Gaussian smearing of 0.2 eV. Each energy had a search for lower electronic states. rev-vdW-DF2's also tested for a magnet, and the other methods have spin only where it found one. Free molecules and solids were relaxed in rev-vdW-DF2 too, in cells and meshes of their own, and each method has one cutoff for them and the slab. Atoms count as bonded within 1.22 times the sum of their covalent radii plus 0.1 Å, and hollows of different stacking aren't told apart. Wavenumbers are with the slab held still, so by the reduced mass the stretch of a bond to one of its atoms is too low, by up to about half where that atom is much the lighter.", "search": "The learned potential PET-MAD relaxed 112 starts, which were made by docking it at random sites. It then tried 96 changes to the lowest. Another learned potential relaxed 144 more starts. DFT relaxed 5 of the proposed structures.", "known_errors": ["Against 9 binding energies of H, O and small molecules on Ru, Rh and Ir, derived from measurements, the mean absolute error was 0.33 eV (29% of the mean size) in rev-vdW-DF2, 0.49 (43%) in r²SCAN+rVV10, 0.33 (29%) in optB88-vdW and 0.29 (25%) in RPBE. In rev-vdW-DF2, all of them were too strong. RPBE's error is mostly that of NH₃ and two alkanes, which it binds too weakly or not at all. In rev-vdW-DF2, 7 differences between them of over 0.2 eV (0.61 on average) were 25% off, and 100% had the right sign. So rev-vdW-DF2 missed our pass mark (0.2 eV and 25%, with differences under 50% off and 85% right in sign). Trends between faces are barely tested. No measured case had a halogen, a precursor or a large ligand, or was on Mo or a compound.", "A random 75 early fragments were searched again, about three times as hard and from another seed. In rev-vdW-DF2 that found a state over 0.1 eV lower (3% of a mean formation energy) in 6 of them, by at most 0.8 eV. The larger ones among them had had about 50 to 65 starts on PET-MAD, where later ones have 112."], "first_starts_that_became_something_else_on_PET-MAD": {"cyclo[C(CH3)(O)C(CH3)(OH)CH]*": 1}, "adsorption_energy_eV": {"reaction": "Hacac(g) → Hacac*", "rev-vdW-DF2": -2.4, "r²SCAN+rVV10": -2.57, "optB88-vdW": -2.61, "RPBE": -1.05, "range": "1.56 eV, 72% of their mean size (0.21 eV without RPBE)", "signs": "agree"}, "formation_energy_eV": {"reaction": "5 CH4(g) + 2 H2O(g) → Hacac* + 8 H2(g)", "rev-vdW-DF2": 2.9, "r²SCAN+rVV10": 3.46, "optB88-vdW": 2.62, "RPBE": 5.07, "range": "2.45 eV, 70% of their mean size (0.84 eV without RPBE)", "signs": "agree"}, "desorption": {"about": "Whole, by detailed balance with an ideal gas, assuming that every collision sticks with no barrier, on 15 sites a nm². It may react sooner. The adsorbate's atoms vibrate harmonically on a rigid slab, with imaginary modes and those under 50 cm⁻¹ raised to that, which understates the entropy of what is loosely bound.", "°C": [200, 300, 400], "rev-vdW-DF2_zero_point_change_on_adsorbing_eV": 0.01, "free_energy_of_adsorption_at_10_Pa_eV": {"rev-vdW-DF2": [-0.88, -0.57, -0.26], "r²SCAN+rVV10": [-1.05, -0.74, -0.43], "optB88-vdW": [-1.09, -0.78, -0.47], "RPBE": [0.47, 0.78, 1.09]}, "log10_rate_constant_per_s": {"rev-vdW-DF2": [-5.5, -1.1, 1.9], "r²SCAN+rVV10": [-7.3, -2.6, 0.6], "optB88-vdW": [-7.7, -3.0, 0.3], "RPBE": [8.9, 10.7, 12.0], "range": [16.6, 13.7, 11.7], "range_without_RPBE": [2.2, 1.9, 1.6]}}, "in_rev-vdW-DF2": {"bonded": "O to 1 Al (×2); C to 1 Al", "bonds_to_the_slab_Å": {"O6–Al(s)": [1.83], "C9–Al(s)": [2.1], "O14–Al(s)": [1.9]}, "own_bonds_Å": {"C1–C5": 1.49, "C5–O6": 1.39, "C5–C7": 1.36, "C7–C9": 1.49, "C9–C10": 1.52, "C9–O14": 1.52}, "bader_charge_e": -1.62, "bader_charges_e": {"C1": 0.04, "C5": 0.46, "O6": -1.33, "C7": -0.07, "C9": -0.17, "C10": 0.03, "O14": -1.25}, "work_function_eV": {"clean": 4.09, "with_it": 3.9}, "largest_move_of_a_slab_atom_Å": 0.35, "wavenumbers_cm-1": "77 87 133 146 180 200 232 239 250 307 373 388 441 460 515 572 679 707 785 875 909 927 996 1004 1013 1062 1138 1159 1275 1346 1357 1408 1413 1427 1436 1516 1599 2555 2909 2912 2966 2967 2997 3030 3074", "poses_and_their_eV_above_it_on_the_structures_mesh": [["O to 1 Al (×2); C to 1 Al", 0.0], ["O to 1 Al (×2); C to 1 Al; C to 1 Cu", 0.21], ["O to 1 Al (×2); C to 1 Al", 0.26], ["O to 1 Al (×2); C to 1 Al (×2)", 0.27]], "structure_Å": "C1 0.00 0.00 3.43; H2 -0.95 -0.19 3.95; H3 0.22 -0.85 2.76; H4 0.81 0.04 4.18; C5 -0.04 1.28 2.66; O6 1.12 1.56 1.96; C7 -1.07 2.16 2.69; H8 -1.95 1.89 3.29; C9 -1.14 3.49 2.02; C10 -1.73 4.57 2.91; H11 -1.16 4.68 3.85; H12 -1.74 5.54 2.39; H13 -2.78 4.32 3.16; O14 0.29 3.93 1.74; H15 0.84 3.07 1.88; Al(s) 1.17 0.99 0.21; Al(s) -2.20 3.13 0.25; Al(s) 0.87 4.63 0.07"}, "run_times": ["a search for a fragment's poses with the learned potential PET-MAD (130 atoms): 1,717 s on 16 vCPUs (AMD EPYC).", "relaxations with a learned potential, and not DFT (130 atoms): 17 s on one shared H100.", "rev-vdW-DF2 relaxation of a slab, 6 runs (115 to 130 atoms): 109 to 485 s each on 16 vCPUs (AMD EPYC, Intel Xeon).", "rev-vdW-DF2 single point on a slab, with a search for lower electronic states, 3 runs (115 to 130 atoms): 36 to 521 s each on 16 vCPUs (AMD EPYC).", "r²SCAN+rVV10 single point on a slab, with a search for lower electronic states, 2 runs (115 to 130 atoms): 228 to 574 s each on 16 vCPUs (AMD EPYC, Intel Xeon).", "optB88-vdW single point on a slab, with a search for lower electronic states, 2 runs (115 to 130 atoms): 93 to 135 s each on 16 vCPUs (Intel Xeon).", "RPBE single point on a slab, with a search for lower electronic states, 2 runs (115 to 130 atoms): 85 to 192 s each on 16 vCPUs (AMD EPYC, Intel Xeon).", "rev-vdW-DF2 force constants of an adsorbate by finite differences in the DFT code, 3 runs (130 atoms): 662 to 3,406 s each on 16 vCPUs (AMD EPYC, Intel Xeon)."]}